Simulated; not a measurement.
{"formula": "BiHgInS4", "space_group": "Imma", "property": "relaxed structure and formation energy", "method": {"name": "r²SCAN+rVV10", "program": "dft"}, "notes": ["A learned potential took the relaxation's first steps, and DFT finished it. No distortion of lower symmetry was looked for, except any that an order of spins or orbitals brings, so the crystal may be unstable against one.", "The values with spin–orbit coupling rest on a further run, with no atom moved. All the others leave it out. In our tests on four compounds of Pb, formation energies lay 0.12 eV per atom below measured enthalpies on average without the coupling, and 0.03 below with it.", "The hull is built from a list of measured and predicted phases of these elements, in the same method. Most of those were relaxed by a learned potential and then loosely by DFT, which in a few left the potential's cell as it was.", "Without spin–orbit coupling, which lowers free atoms of Tl, Pb, Bi and Po, the cohesive energy is too high.", "A label such as S1 counts that element's sites, in the structure's order.", "Our list of phases has no other structure of this formula, so none was compared.", "Without spin–orbit coupling, the gap in r²SCAN+rVV10 of a compound of Pb, Bi or Po can be far wider than the real one, as it is in PbTe and Bi₂Te₃."], "caution": "Some of these results are doubtful; see the notes after them.", "values": {"formation_energy_eV_per_atom": -0.476, "energy_above_hull_meV_per_atom": 52, "cohesive_energy_eV_per_atom": 3.08, "band_gap_eV": 0.58, "gap_is_direct": false, "least_direct_gap_eV": 1.19, "density_g_per_cm3": 6.21, "volume_Å3_per_atom": 24.94, "magnetic_order": "none", "formation_energy_with_spin_orbit_eV_per_atom": -0.427, "band_gap_with_spin_orbit_eV": 0.54, "least_direct_gap_with_spin_orbit_eV": 1.17, "dimensions_of_bonding": 3, "is_polar": false, "nearest_neighbours_Å": {"Hg–S": 2.57, "In–S": 2.62, "Bi–S": 2.78}, "neighbours": {"Bi": "6 S (4 at 2.78 and 2 at 2.80 Å) [BiS₆ octahedron, angles 83 to 97°]", "Hg": "4 S at 2.57 Å [HgS₄ tetrahedron, angles 101 to 114°]", "In": "6 S (2 at 2.62 and 4 at 2.66 Å) [InS₆ octahedron, angles 84 to 96°]", "S1": "1 Hg at 2.57 Å, 1 In at 2.62 Å and 2 Bi at 2.78 Å", "S2": "1 Hg at 2.57 Å, 2 In at 2.66 Å and 1 Bi at 2.80 Å"}, "shortest_distances_of_other_pairs_Å": {"Bi–Bi": 3.94, "In–In": 3.94, "Bi–In": 3.96}, "lowest_mixture_of_other_formulas": [{"formula": "Bi2HgS4", "space_group": "C2/m", "share_of_atoms": 0.5, "formation_energy_eV_per_atom": -0.404, "structure_is_from": "the Materials Project"}, {"formula": "HgIn2S4", "space_group": "Fd-3m", "share_of_atoms": 0.5, "formation_energy_eV_per_atom": -0.653, "structure_is_from": "the Materials Project"}], "energy_above_that_mixture_meV_per_atom": 52}, "structure": {"cell": {"a": 7.873, "b": 7.889, "c": 11.245}, "sites": [["Bi", "4c", 0.25, 0.25, 0.25], ["Hg", "4e", 0, 0.25, 0.6228], ["In", "4a", 0, 0, 0], ["S", "8h", 0, 0.0018, 0.2328], ["S", "8i", 0.2263, 0.25, 0.0014]], "relaxed_in": "r²SCAN+rVV10", "before_relaxation": {"source": "a calculated one from the Alexandria database", "space_group": "Imma", "cell": {"a": 7.981, "b": 8.017, "c": 11.372}, "sites": [["Bi", "4c", 0.25, 0.25, 0.25], ["Hg", "4e", 0, 0.25, 0.6243], ["In", "4a", 0, 0, 0], ["S", "8h", 0, 0.0046, 0.2326], ["S", "8i", 0.2252, 0.25, 0.0019]]}}, "notes_on_the_results": {"notes": ["With a gap as narrow as this crystal's, r²SCAN+rVV10 can put the wrong valley lowest, as it does in Ge.", "Through its 6 S, Bi shares edges with 2 Bi and 4 In, and corners with 6 Hg. Through its 4 S, Hg shares corners with 6 Bi and 6 In. Through its 6 S, In shares edges with 4 Bi and 2 In, and corners with 6 Hg.", "The formation energy is relative to rhombohedral Bi, solid Hg, fcc In and orthorhombic S₈.", "No moments survive from a start with parallel spins.", "The band gap is indirect, from a point near k = (0.24, 0.66, 0) to a point near k = (0, 0, 0.07). The least direct gap lies at a point near k = (0, 0, 0.07). Here k is in the reciprocal axes of the conventional cell."], "on_the_method": {"known_error": "On compounds with a large volume per atom in our tests, it missed measured formation enthalpies by 0.06 eV per atom and volumes by 1.7% on average. Its competing phases and elements may have used any of our builds. Put on one zero, their energies agreed within 0.13 meV per atom in nine of ten, but about one magnetic run in fifty ended in another state."}}, "run_times": {"relaxation_and_ground_state": ["The learned potential PET-MAD, first guess at the structure, which DFT may not use (14 atoms): 13 s on 4 vCPUs (Intel Xeon).", "r²SCAN+rVV10 single point, 4 runs (14 atoms): from 21 s (48 k-points) to 29 s (128 k-points) on 4 vCPUs (Intel Xeon), summing to 1.8 min.", "r²SCAN+rVV10 relaxation (14 atoms, 72 k-points, 5 steps): 9 s on 16 vCPUs (Intel Xeon).", "r²SCAN+rVV10 single point with band energies, 2 runs (14 atoms, 72 k-points): 10 s (bands at 23 k-points) and 23 s (bands at 93 k-points) on 16 vCPUs (Intel Xeon).", "r²SCAN+rVV10 single point with band energies, 2 runs (14 atoms, 72 k-points): 21 s (bands at 14 k-points) and 24 s (bands at 8 k-points) on 4 vCPUs (Intel Xeon).", "r²SCAN+rVV10+SOC single point with band energies (14 atoms, 48 k-points, bands at 13 k-points): 16 s on 16 vCPUs (Intel Xeon).", "Together these used 26 vCPU-minutes."]}}